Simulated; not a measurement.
{"formula": "VP2O7", "space_group": "C2/c", "property": "lattice thermal conductivity", "of": {"temperature_K": 600}, "method": {"name": "the phonons' Boltzmann equation with three-phonon, four-phonon and isotope scattering but none by spins, and wave-like tunnelling between branches, on forces from r²SCAN+U", "program": "The DFT code, phono3py 4.13 and FourPhonon 1.3, with our own scripts for the force constants", "known_error": "In our test of r²SCAN near 300 K on 44 crystals that are bonded in three dimensions, it lay typically 13% above single crystals' measured values and 50% above polycrystals', and one in ten was off by a factor of 2. None of those was a metal or a magnet, or held hydrogen."}, "notes": ["The conductivity is a mean over directions, for the perfect lattice as it is at 0 K, whether or not that survives to this temperature.", "The force constants were fitted to the forces in 70 randomly displaced supercells, with Born charges found by perturbation theory with PBEsol+U, on the crystal as relaxed in that, with a U of 2.4 eV on V.", "The forces are those of the antiferromagnetic state that was calculated, at 0 K. Heat that the spins carry is left out, and so is their scattering of phonons. That scattering would lower the lattice's part, above all where the spins are disordered. In our test at 300 K, MnF₂, MnO and MnTe, and NiO and Fe₂O₃ with a U, came out at 0.7 to 1.4 times their measured conductivities, but Cr₂O₃ at 3.4 times.", "The strongest bonds set the cubic forces' share, which says little of a loosely held atom.", "The carriers' medians are weighted by the heat that each mode carries, and that of the free path needn't be the product of the other two. These medians follow whichever modes still carry the heat, so more scattering can raise them.", "Branches are counted from the lowest at each wavevector.", "The phonons' mesh has 330 wavevectors, and a listed mode's share of the heat is that of all its equivalent wavevectors together. The modes nearest Γ also stand for the longer waves that the mesh misses, so their shares, and those of the lowest frequencies, depend on the mesh. The four-phonon rates are sampled at random, so the lifetime and share of a mode that is scattered mostly that way can be far off.", "Tunnelling between branches is in the conductivity, and is left out of the shares of the heat and of the medians.", "The grains' walls are taken to scatter every phonon. The values by axis within one grain have the bulk crystal's tunnelling.", "An element's sites are numbered in the order in which the structure lists them.", "The heat capacity and the diffusivity too are the vibrations' alone.", "Wavevectors q are in the reciprocal axes of the conventional cell.", "The remaining notes are on the crystal's structure and ground state.", "A real form can lie above another if it is made at high pressure or temperature. DFT can also misrank two forms, as r²SCAN puts rutile above anatase, and hcp Co above bcc.", "r²SCAN+U can choose the wrong magnetic order, or give one to a crystal that really has none.", "A U can give moments to a compound with one d electron that really has none, as it does the metal SrVO₃, and VO₂, whose ions really pair."], "caution": "The crystal's structure or ground state is in some doubt; see the notes after the results.", "values": {"conductivity_W_per_m_K": 3.9, "conductivity_by_axis_W_per_m_K": {"a": 3.7, "b": 3.6, "c": 3.9}, "principal_conductivities_W_per_m_K": [3.6, 3.6, 4.5], "isotopically_pure_conductivity_W_per_m_K": 3.9, "conductivity_in_100_nm_grains_W_per_m_K": 3.2, "conductivity_by_axis_within_one_100_nm_grain_W_per_m_K": {"a": 3.0, "b": 3.2, "c": 3.2}, "frequency_below_which_heat_is_carried_in_100_nm_grains_cm-1": {"50%": 90, "90%": 627}, "percent_of_heat_by_the_lowest_three_branches_in_100_nm_grains": 53, "lattice_thermal_diffusivity_mm2_per_s": 1.4, "isochoric_heat_capacity_MJ_per_m3_K": 2.89, "heat_carriers": {"median_free_path_nm": 13, "median_speed_km_per_s": 3.2, "median_lifetime_ps": 4.1, "percent_of_heat_capacity_that_carries_half_the_heat": 1.1}, "frequency_below_which_heat_is_carried_cm-1": {"50%": 73, "90%": 527}, "percent_of_heat_by_frequency_cm-1": {"0 to 100": 62, "100 to 200": 14, "200 to 300": 4, "300 to 400": 5, "400 to 500": 4, "500 to 600": 3, "600 to 700": 1, "700 to 800": 2, "800 to 900": 0, "900 to 1000": 1, "over 1000": 4}, "percent_of_heat_by_branch": {"1": 20, "2": 26, "3": 16, "4": 4, "5": 4, "6": 2, "7 to 60": 28}, "modes_that_carry_the_most_heat": [{"branch": 2, "at": "q = (0, 0, 1/5)", "equivalent_wavevectors": 2, "frequency_cm-1": 34, "speed_km_per_s": 3.9, "lifetime_ps": 32, "percent_of_heat": 2.9}, {"branch": 2, "at": "q = (1/3, 1/11, −1/5)", "equivalent_wavevectors": 4, "frequency_cm-1": 42, "speed_km_per_s": 4.0, "lifetime_ps": 15, "percent_of_heat": 2.3}, {"branch": 2, "at": "q = (1/3, 0, −1/5)", "equivalent_wavevectors": 2, "frequency_cm-1": 32, "speed_km_per_s": 3.9, "lifetime_ps": 27, "percent_of_heat": 2.2}, {"branch": 2, "at": "q = (1/3, 1/11, 0)", "equivalent_wavevectors": 4, "frequency_cm-1": 44, "speed_km_per_s": 3.8, "lifetime_ps": 14, "percent_of_heat": 1.9}, {"branch": 2, "at": "q = (0, 1/11, 0)", "equivalent_wavevectors": 2, "frequency_cm-1": 28, "speed_km_per_s": 3.8, "lifetime_ps": 26, "percent_of_heat": 1.9}, {"branch": 2, "at": "q = (0, 1/11, 1/5)", "equivalent_wavevectors": 4, "frequency_cm-1": 45, "speed_km_per_s": 3.9, "lifetime_ps": 12, "percent_of_heat": 1.9}, {"branch": 1, "at": "q = (0, 0, 1/5)", "equivalent_wavevectors": 2, "frequency_cm-1": 32, "speed_km_per_s": 3.7, "lifetime_ps": 23, "percent_of_heat": 1.9}, {"branch": 1, "at": "q = (1/3, 0, −1/5)", "equivalent_wavevectors": 2, "frequency_cm-1": 26, "speed_km_per_s": 3.2, "lifetime_ps": 32, "percent_of_heat": 1.8}], "heat_capacity_weighted_anharmonic_linewidth_percent_of_frequency": 2.7, "cubic_forces_at_classical_thermal_displacements_percent_of_harmonic": 18, "four_phonon_percent_of_heat_carrying_phonons_scattering": 17, "tunnelling_percent_of_conductivity": 14}, "structure": {"cell": {"a": 15.099, "b": 4.168, "c": 9.561, "beta": 126.42}, "sites": [["V", "4e", 0, 0.2549, 0.25], ["P", "8f", 0.1707, 0.0047, 0.1514], ["O", "4e", 0, 0.6366, 0.25], ["O", "8f", 0.0884, 0.1685, 0.1635], ["O", "8f", 0.1339, 0.1552, 0.4857], ["O", "8f", 0.2362, 0.2463, 0.8073]], "relaxed_in": "r²SCAN+U (U = 1 eV on V)", "starting_structure": "a measured one from the Crystallography Open Database"}, "ground_state": {"method": "r²SCAN+U", "program": "dft", "energy_above_hull_meV_per_atom": 20, "magnetic_order": "antiferromagnetic", "kind_of_order_is_decided_in_this_method": false}, "notes_on_the_results": {"notes": ["The direction of the lowest principal value lies 17° from a.", "The conductivity would be 22% higher without four-phonon scattering, and 1% lower in the relaxation-time approximation.", "Our own correction for the longest sound waves, which phono3py's mesh samples poorly, gives 12% of the conductivity.", "Tunnelling isn't calculated again for the mean values without four-phonon scattering, with one isotope of each element and in grains, but is held at 0.56 W/(m K).", "By the fitted force constants, the lowest optical mode at Γ is 92 cm⁻¹, with 55% of its kinetic energy on O (21% on O4 and 14% on O3), 25% on V and 20% on P; and the lowest mode of the waves that double the cell, at q = (1, 0, 1/2), is 69 cm⁻¹, moving the atoms mostly along b, with 53% of its kinetic energy on O (20% on O4 and 17% on O3), 31% on P and 17% on V.", "A separate calculation of its harmonic spectrum, by frozen waves, found no imaginary mode at its own wavevectors.", "The remaining notes are on the crystal's structure and ground state.", "The crystal lies 20 meV per atom above another structure of this formula, one from Alexandria in space group P-1.", "The magnetic order is undecided, since the lowest states are too close to rank with confidence.", "The gap depends on the order: in r²SCAN+U and on the same k-points, another state, with a net moment of 1.0 μB per formula unit, has a gap that is 0.15 eV narrower."]}, "run_times": {"this_property": ["Drawing of randomly displaced supercells: 2 s on 4 vCPUs (AMD EPYC).", "r²SCAN+U single point, 74 runs (spin-polarised): from 11 s (60 atoms, 4 k-points) to 61 s (100 atoms, 6 k-points) on 16 vCPUs (AMD EPYC), summing to 35 min.", "PBEsol+U single point, 4 runs (20 atoms, spin-polarised): from 12 s (24 k-points, light settings) to 20 s (40 k-points) on 4 vCPUs (AMD EPYC), summing to 61 s.", "PBEsol+U single point (20 atoms, 160 k-points, spin-polarised): 26 s on 16 vCPUs (AMD EPYC).", "PBEsol+U search for the lowest filling of the orbitals, 2 runs (20 atoms, 16 k-points, spin-polarised, light settings): 11 s each on 4 vCPUs (AMD EPYC).", "PBEsol+U relaxation (20 atoms, 40 k-points, spin-polarised, 7 steps): 16 s on 16 vCPUs (AMD EPYC).", "PBEsol+U single point with band energies, 3 runs (20 atoms, 160 k-points, spin-polarised): from 27 s (bands at 34 k-points) to 33 s (bands at 90 k-points) on 16 vCPUs (AMD EPYC), summing to 89 s.", "PBEsol+U DFPT permittivity and Born charges with their ground state (20 atoms, 81 k-points, 160-point k-mesh for the field's response in a reduced basis, spin-polarised): 4.4 min on 16 vCPUs (AMD EPYC).", "phono3py and FourPhonon, phonon Boltzmann transport with three-phonon scattering and randomly sampled four-phonon processes, after a fit of force constants to given forces (20 atoms, 330 three-phonon q-points): 5.5 min on 16 vCPUs (Intel Xeon).", "Together these used 13 vCPU-hours."]}}